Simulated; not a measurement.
{"material": "amorphous Al₇₆Zr₂₄ oxide", "nominal_atomic_percent": {"Al": 29.01, "O": 61.83, "Zr": 9.16}, "how_its_cells_were_made": "The learned potential PET-MAD-S 1.6 cooled 6 melts of about 99 atoms (starting temperature 3700 to 4200 K) at 81 to 93 K/ps, with its pressure corrected to DFT's, to 45% of their starting temperature, and then to 300 K in a few ps. VASP, in r²SCAN+rVV10 without spin, then relaxed each glass's atoms and volume at 0 K. Springs kept the hot anions from pairing. So fast a quench leaves more disorder than a real glass has, and the composition may really crystallise or unmix.", "cell": "Number 2 of 6. One cell's values scatter about the glass's.", "atoms_in_the_cell": {"Al": 30, "O": 63, "Zr": 9}, "structure": {"method": "A learned potential's quench, last relaxed in r²SCAN+rVV10 by our DFT code.", "cubic_cell_side_angstrom": 10.347, "positions_angstrom": {"Al": [[2.7, 5.27, 7.93], [4.24, 2.69, 9.64], [8.53, 5.62, 0.28], [9.73, 8.92, 7.84], [6.23, 8.15, 0.42], [0.5, 4.16, 6.8], [4.33, 2.42, 3.32], [7.59, 0.78, 6.72], [1.36, 4.39, 10.17], [4.06, 5.59, 0.11], [2.57, 8.98, 7.31], [9.85, 7.58, 2.08], [3.59, 4.32, 5.1], [1.22, 2.25, 2.18], [4.61, 7.14, 8.3], [7.3, 8.03, 6.5], [9.08, 5.93, 7.91], [7.9, 0.25, 9.39], [7.04, 2.69, 1.17], [7.37, 2.07, 3.86], [0.15, 1.63, 5.11], [2.33, 7.98, 1.55], [0.66, 7.02, 9.39], [2.14, 1.98, 7.63], [6.47, 6.11, 2.42], [5.14, 2.12, 6.62], [6.18, 10.02, 4.24], [5.08, 10.21, 8.82], [3.92, 5.69, 2.8], [8.81, 0.63, 1.93]], "O": [[3.14, 6.93, 7.16], [2.85, 9.03, 2.89], [6.36, 3.43, 6.99], [9.18, 9.19, 2.27], [3.21, 3.87, 0.13], [0.84, 0.17, 4.36], [4.94, 7.23, 10.05], [6.49, 1.27, 5.31], [9.36, 7.49, 8.76], [5.14, 5.18, 5.44], [5.95, 2.96, 10.01], [4.04, 8.95, 8.27], [8.06, 3.94, 0.48], [7.71, 1.05, 0.6], [6.02, 2.62, 2.69], [2.98, 6.39, 1.52], [5.22, 5.24, 1.52], [1.51, 3.81, 8.42], [0.02, 5.02, 4.88], [2.88, 1.63, 2.42], [10.14, 5.43, 9.78], [0.19, 7.62, 3.72], [9.06, 0.75, 5.63], [4.8, 9.25, 5.11], [7.66, 0.36, 3.35], [9.46, 5.89, 1.89], [3.62, 4.04, 3.34], [1.73, 1.25, 9.18], [5.81, 0.72, 7.52], [7.37, 6.95, 1.09], [0.76, 3.73, 1.38], [4.73, 0.6, 3.48], [0.24, 0.91, 1.44], [9.53, 9.99, 9.32], [8.09, 1.61, 8.25], [7.52, 5.31, 3.58], [4.42, 0.92, 10.12], [0.51, 6.01, 7.27], [6.54, 9.42, 9.55], [2.56, 0.37, 6.68], [5.65, 9.13, 1.76], [7.38, 8.74, 4.88], [0.69, 7.87, 0.77], [8.13, 6.47, 6.42], [2.76, 9.28, 0.43], [8.23, 3.29, 4.82], [8.0, 9.43, 7.36], [3.86, 2.49, 7.89], [2.16, 6.06, 9.52], [5.74, 7.42, 6.94], [2.33, 4.6, 6.27], [5.21, 6.87, 3.43], [4.38, 5.31, 8.62], [2.45, 8.47, 5.53], [4.08, 2.51, 5.19], [9.05, 4.19, 7.32], [1.2, 8.69, 8.44], [8.52, 2.46, 2.47], [2.87, 6.17, 4.33], [10.13, 8.42, 6.14], [0.47, 2.66, 3.73], [0.83, 2.42, 6.47], [7.65, 5.58, 8.99]], "Zr": [[4.38, 7.29, 5.29], [4.11, 10.29, 1.58], [1.0, 10.19, 10.18], [2.92, 10.22, 4.6], [1.08, 6.72, 5.38], [7.47, 3.57, 8.72], [7.19, 4.82, 5.62], [9.4, 9.32, 4.44], [9.5, 4.25, 3.17]]}}, "density": {"method": "The volume that VASP's r²SCAN+rVV10 gave after the learned potential's quench.", "known_error": "It was 4% from the measured density (root mean square) in 45 oxide glasses and dense films.", "g_per_cm3": 3.95}, "thermal_conductivity": {"method": "Calculated by the harmonic theory of Allen and Feldman, in r²SCAN+rVV10 without spin, by our plane-wave PAW DFT code. That relaxed the cell's atoms again at its volume, to 0.003 eV/Å, and found its force constants by perturbation theory, at 500 eV and Γ. They were interpolated to 4×4×4 wavevectors, with the long-ranged forces of the Born charges. A mode's diffusivity sums its couplings to the others by the heat flux, and we gave that sum's delta function a Gaussian's standard deviation of 1.4 meV, which is four spacings of the lower half of the modes. The modes have Bose–Einstein statistics, and the structure is frozen at every temperature. Anharmonicity, the long free paths of sound waves, any electrons' heat and a film's interfaces are left out.", "known_error": "It usually reads low, and it failed its check on films. For about 55 bulk oxide glasses at room temperature, it gave a median 0.8 of the measured value, and 0.65 to 1.1 for eight in ten. About a quarter of those were measured as diffusivities, which we multiplied by our own heat capacities. For 19 oxide and nitride films the median was 0.8 too, but that range was 0.5 to 1.6, and it predicted the changes between one laboratory's films no better than assuming none. In–Zn and In–Ga–Zn oxides read 0.45 to 0.75, and no oxide of Hf or Zr could be checked. Other temperatures are nearly unchecked, and the cold values can be much lower still, as Si₃N₄'s was at 100 K.", "at_300_k_w_per_m_k": 1.28, "along_x_y_and_z_at_300_k_w_per_m_k": [1.22, 1.3, 1.32], "by_temperature_w_per_m_k": {"100 K": 0.483, "150 K": 0.765, "200 K": 0.99, "250 K": 1.16, "300 K": 1.28, "400 K": 1.44, "500 K": 1.53, "600 K": 1.59}}, "dielectric_response": {"method": "Perturbation theory in r²SCAN+rVV10 by our DFT code, on a shifted 2×2×2 mesh, with the ions' part from the harmonic modes at Γ. One soft mode can dominate that part in a cell.", "known_error": "These weren't themselves checked against measurements. In 356 oxide cells both constants were a median 2% above those of a method in VASP, whose static constant erred by about 25% against measured oxides. That one was 1.6 to 1.8 times too high for five of nine films with much La or Zr, and only 0.4 to 0.6 of the four highest measured constants, those of Nb₂O₅, SrTa₂O₆, LaLuO₃ and a bismuth borate.", "electronic_dielectric_constant": 3.38, "static_dielectric_constant": 11.9, "mean_born_charges_e": {"Al": 2.9, "O": -2.05, "Zr": 4.67}}, "run_times": ["r²SCAN+rVV10 relaxation, perturbation theory with a field and Allen–Feldman sums in our DFT code (102 atoms): 351 s on 16 vCPUs (AMD EPYC)."]}